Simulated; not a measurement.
{"series": "HfO2 with 1 Al on cation sites and 1 X on cation sites, in a cell of 32 formula units, stress-free", "what_changes": "the element X", "about": "These values are gathered from the members' own records, and the series may have further members that aren't given here. A pair of members is compared in the methods that have both. The methods disagree on it if two put it in opposite orders, each by more than any stated margin, and it's otherwise too close to tell if one is within that margin. Signs are counted likewise. A percentage is null where the mean size is within the margin. Agreement between methods doesn't show that they're right.", "quantities": [{"quantity": "the monoclinic (P2₁/c) phase's energy over the polar phase's, in meV per formula unit"}, {"quantity": "the tetragonal (P4₂/nmc) phase's energy over the polar phase's, in meV per formula unit"}, {"quantity": "the polar phase's gap, in eV", "methods_and_checks": ["DFT, from structures that the learned potential PET-MAD proposed. Each semilocal functional has its own relaxations, and any other method is a single point on those of r²SCAN+rVV10. The gap counts a defect's level. The nearest checks against measurements follow. The HSE06 gap, against a film of Hf0.5Zr0.5O2: 6% too high on 1 value (mark 10%). This met our marks."], "agreement": {"margin": 0.03, "all methods": {"on_each_pair's_order": {"agree": 6, "disagree": 0}}, "r²SCAN against r²SCAN+rVV10": {"on_each_pair's_order": {"agree": 6, "disagree": 0}, "mean_difference": 0.0375, "mean_absolute_difference_as_percent_of_the_mean_size": 1.1}, "PBEsol against r²SCAN+rVV10": {"on_each_pair's_order": {"agree": 6, "disagree": 0}, "mean_difference": -0.43, "mean_absolute_difference_as_percent_of_the_mean_size": 12.1}, "LDA against r²SCAN+rVV10": {"on_each_pair's_order": {"agree": 6, "disagree": 0}, "mean_difference": -0.465, "mean_absolute_difference_as_percent_of_the_mean_size": 13.0}, "HSE06 against r²SCAN+rVV10": {"on_each_pair's_order": {"agree": 6, "disagree": 0}, "mean_difference": 1.15, "mean_absolute_difference_as_percent_of_the_mean_size": 32.1}}}, {"quantity": "the barrier to uniform reversal by the tetragonal structure, in meV per formula unit"}, {"quantity": "the barrier to uniform reversal across the cation planes, in meV per formula unit"}, {"quantity": "the barrier on the lowest free path found, in meV per formula unit"}, {"quantity": "the polarisation that reverses by the tetragonal structure, in μC/cm²", "methods_and_checks": ["DFT, from structures that the learned potential PET-MAD proposed. Each semilocal functional has its own relaxations, and any other method is a single point on those of r²SCAN+rVV10. The nearest checks against measurements follow, for r²SCAN+rVV10. The polarisation by the tetragonal route, against spontaneous ones inferred from Y-doped HfO2 films: 12% off on 3 values (mark 20%). This met our marks. That polarisation, against √3 times the remanent one of (111) HfO2 films with Ce, Y or Zr: 2.1 times as large on 5 values (mark 20%); the changes are 46% off; 2 of 2 go the right way. This missed our marks. A remanent value counts only the part of a film that is polar and switches."]}, {"quantity": "the polarisation that reverses across the cation planes, in μC/cm²", "methods_and_checks": ["DFT, from structures that the learned potential PET-MAD proposed. Each semilocal functional has its own relaxations, and any other method is a single point on those of r²SCAN+rVV10. The nearest checks against measurements follow, for r²SCAN+rVV10. The polarisation by the tetragonal route, against spontaneous ones inferred from Y-doped HfO2 films: 12% off on 3 values (mark 20%). This met our marks. That polarisation, against √3 times the remanent one of (111) HfO2 films with Ce, Y or Zr: 2.1 times as large on 5 values (mark 20%); the changes are 46% off; 2 of 2 go the right way. This missed our marks. A remanent value counts only the part of a film that is polar and switches."], "agreement": {"margin": 0.3, "all methods": {"on_each_pair's_order": {"agree": 5, "disagree": 0, "too_close_to_tell": 1}}, "r²SCAN against r²SCAN+rVV10": {"on_each_pair's_order": {"agree": 5, "disagree": 0, "too_close_to_tell": 1}, "mean_difference": 1.83, "mean_absolute_difference_as_percent_of_the_mean_size": 2.5}, "PBEsol against r²SCAN+rVV10": {"on_each_pair's_order": {"agree": 5, "disagree": 0, "too_close_to_tell": 1}, "mean_difference": -0.5, "mean_absolute_difference_as_percent_of_the_mean_size": 0.7}, "LDA against r²SCAN+rVV10": {"on_each_pair's_order": {"agree": 5, "disagree": 0, "too_close_to_tell": 1}, "mean_difference": -1.5, "mean_absolute_difference_as_percent_of_the_mean_size": 2.0}}}]}